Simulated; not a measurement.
{"formula": "Ni12Ge3Sb", "space_group": "P4/mmm", "property": "orbital make-up of the electronic states", "method": {"name": "r²SCAN, with Löwdin's projections of the states", "program": "our DFT code", "known_error": "In our tests on 61 crystals, our DFT code and VASP agreed within 0.05 eV on a centre and 1 point on a share nine times in ten, but another choice of orbitals often changes a share by 10 to 60% of itself, and typically moves a centre by 0.1 eV, or by 0.3 for an early metal's d and 0.7 for a metal's p."}, "notes": ["Our DFT code projects the states on free atoms' orbitals, made orthogonal by Löwdin's method, and our own script averages over energy, so counts and shares are approximate.", "A shell's centre is the mean energy of the middle 80% of its filled states, over all its element's atoms, and its marks are the means around their 10% and 90% points. Its count includes its share of the bonds, so a formally empty shell has one too.", "Energies are from the Fermi level, and states are counted down to −12 eV, or −17 for Ge 4s, Ge 4p, Sb 5s and Sb 5p. A shell may have gaps between its marks, so its centre is a mean and needn't be a level. Weight in a distant band can pull a mark far out, and the centre too.", "Densities of states are of both spins, and are converged to about 5%, except beside narrow peaks and in dips. Those at the Fermi level are averaged over about 0.1 eV, so beside a steep edge they take in its tail.", "The rest of the states lies in shells that aren't named, such as most elements' outer s, or in no orbital, as between the atoms. Most metals' empty p shells aren't projected on, so their neighbours' counts and shares take in part of that weight.", "These states are calculated without spin–orbit coupling, which would split Sb 5p."], "values": {"filled_shells": {"Ni 3d": {"electrons_per_atom": 8.9, "centre_eV": -2.07, "lower_mark_eV": -4.0, "upper_mark_eV": -0.7}, "Ge 4s": {"electrons_per_atom": 1.5, "centre_eV": -9.91, "lower_mark_eV": -11.8, "upper_mark_eV": -3.7}, "Ge 4p": {"electrons_per_atom": 3.0, "centre_eV": -5.02, "lower_mark_eV": -7.4, "upper_mark_eV": -2.5}, "Sb 5s": {"electrons_per_atom": 1.6, "centre_eV": -11.18, "lower_mark_eV": -13.1, "upper_mark_eV": -4.2}, "Sb 5p": {"electrons_per_atom": 3.5, "centre_eV": -5.72, "lower_mark_eV": -8.0, "upper_mark_eV": -2.9}}, "states_at_the_fermi_level_per_eV_per_atom": 0.33, "mean_states_per_eV_per_atom_in_ranges_from_the_fermi_level": {"−1.5 to 0 eV": 1.85, "−0.3 to 0 eV": 0.6, "0 to 0.3 eV": 0.4, "0 to 1.5 eV": 0.47}, "shares_at_the_fermi_level_percent": {"Ni 3d": 85, "Ge 4p": 7, "Sb 5p": 4, "the rest": 3}, "states_at_the_fermi_level_per_eV_per_atom_of_its_element": {"Ni 3d": 0.37, "Ge 4s": 0.003, "Ge 4p": 0.12, "Sb 5s": 0.005, "Sb 5p": 0.23}}, "structure": {"cell": {"a": 3.581, "c": 14.233}, "sites": [["Ni", "1a", 0, 0, 0], ["Ni", "1b", 0, 0, 0.5], ["Ni", "2g", 0, 0, 0.2455], ["Ni", "4i", 0, 0.5, 0.1226], ["Ni", "4i", 0, 0.5, 0.3669], ["Ge", "1c", 0.5, 0.5, 0], ["Ge", "2h", 0.5, 0.5, 0.2434], ["Sb", "1d", 0.5, 0.5, 0.5]], "relaxed_in": "r²SCAN", "starting_structure": "a calculated one from the Alexandria database"}, "ground_state": {"method": "r²SCAN", "program": "our DFT code", "energy_above_hull_meV_per_atom": 13, "magnetic_order": "none"}, "notes_on_the_results": {"notes": ["Within 1.5 eV of the Fermi level the density of states, per eV and atom and averaged over about 0.1 eV, is highest (3.43) at −1.40 eV. It stays above half of that from −1.73 to −0.78 eV, which reaches beyond those 1.5 eV. Within 1.5 eV of the Fermi level it is lowest (0.31) at +0.05 eV."]}, "run_times": {"this_property": ["Our DFT code, r²SCAN single point with density of states (16 atoms, 300 k-points, 1,620-point k-mesh for the density of states): 42 s on 16 vCPUs (Intel Xeon)."]}}